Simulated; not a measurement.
{"material": "amorphous SiO₂/largely crystalline HfO₂ with an oxide layer of Ce, at 3.6×10¹⁴ cations/cm²", "family": "thinner and thicker dipole layers between amorphous silica and largely crystalline hafnia", "design": {"dopant": "Ce", "codopant": null, "share": 50, "cations": 4}, "added_cations_1e14_per_cm2": {"Ce": 3.63}, "method": "Learned potentials made this structure. NEP89 quenched the two films, and PET-MAD relaxed them, and then, with every mass set to 25 u, melted the middle of the stack at 5000 K, held it at 3200 K for 4.5 ps, cooled it to 1400 K in 9 ps and then to 100 K, and relaxed it. r²SCAN at 500 eV (PAW, Γ point, dipole correction) then relaxed it for up to 12 steps, towards 0.12 eV/Å. Atoms tagged 0 stayed where the potentials put them, and those tagged 2 moved as one body. The undoped stacks' and crystalline oxides' values were calculated beforehand in the DFT code, with the same PAW files. A threshold shift is the vacuum step of a blank, which is the same stack with a layer of HfO₂, less this stack's. The blank's layer has as many cations as this one. What HSE06 adds to the blank is taken from a blank with eight. No cell was tested for whether bonds still join the silica to the hafnia.", "check_against_measurements": "At this dose the method failed its check. With La, Al and Y, mean shifts from the blank were 0.165 V off, where predicting no shift gives 0.166, though the three came out in the measured order. From the stack with no layer, which wasn't the check's zero, they were 0.05 V off. The measured values were interpolated or scaled from other doses, and the other elements and quantities are unchecked at this one. No measured shift was compared for Ce.", "limits": "There is no silicon channel, gate metal or fixed charge, and the layer was put at the interface by hand. The potentials have no explicit long-range electrostatics. PET-MAD's energies favour large dipoles more than r²SCAN's do, so it probably exaggerates differences between layers. The slab's free faces can set its gap. The melt's height is fixed by an assumed volume for each oxide, which the added thickness mostly repeats.", "note": "This is one small glass. Its step scatters from glass to glass by 0.6 to 1.2 V, depending on the layer, so only the mean of many is a prediction. A state's shares are as the DFT code divides it among the atoms, and another division would give other shares.", "zero_of_the_shifts": "The blank only adds HfO₂ to HfO₂, which should shift nothing, yet its vacuum step lies 0.21 ± 0.05 V from that of the stack with no layer, for an unknown cause. So the zero of these shifts is unsure by about that much, and those from the blank were mostly more negative than the measured ones.", "threshold_shift_of_all_cells_V": {"mean": -0.343, "standard_error": 0.061, "cells": 125, "mean_from_the_stack_with_no_layer": -0.133}, "r2SCAN": {"vacuum_step_hafnia_less_silica_eV": -0.713, "slab_gap_eV": 1.509, "highest_filled_state_shares": {"O": 0.95, "Si": 0.0, "Hf": 0.04, "Ce": 0.0}, "lowest_empty_state_shares": {"O": 0.04, "Si": 0.0, "Hf": 0.0, "Ce": 0.96}, "threshold_shift_V": -0.642, "largest_force_left_eV_per_angstrom": 0.115, "dopants": {"Ce": {"effective_coordination_number": 4.61, "oxygen_bond_angstrom": 2.201, "share_of_its_oxygens_on_Si": 0.35, "share_of_its_oxygens_on_Hf": 0.65}}, "Si_O_Si_bridges": 44, "oxygens_on_one_Si": 8, "O_O_bonds": 0}, "structure_from_the_learned_potentials": {"cell_angstrom": [10.5, 10.5, 28.0], "elements": "O O O O O O Si Si O Si Si O Si Si O O O Si O O O O O Si O Si O O O O O O Si O O Si Si Si O Si O O O O Si O O O Si O O Si Si Si O Si O O O Si O Si O O O Si O O O Si O O O Hf O Hf O O Hf O O O O O Hf Hf O O O O O O Hf O Hf O O O O Hf O O O O O O Hf Hf Hf Hf O O Hf O O O Hf Hf O O O Hf O O O Hf Hf Hf O Hf O O O Hf Hf O O Hf O O O O O Hf O O Ce Ce O Ce O O O O O Ce", "tags": "010010110101110000001111100001100101110110010101000011100010001111111111211221122212122212112112111122211112121122222122212122222121121112112111111111111111", "positions_angstrom": [[6.141, 8.973, 7.322], [2.489, 3.942, 12.783], [9.391, 1.949, 9.081], [10.166, 5.298, 6.275], [0.61, 7.696, 9.975], [6.963, 2.756, 8.434], [8.356, 3.197, 9.152], [9.893, 9.367, 13.467], [1.742, 6.793, 5.503], [4.365, 8.872, 10.623], [8.683, 5.002, 6.882], [9.165, 0.603, 11.114], [7.466, 3.212, 12.122], [3.402, 7.906, 13.405], [5.403, 3.307, 6.476], [3.148, 7.397, 7.68], [1.824, 9.548, 8.004], [3.17, 6.574, 6.276], [3.683, 3.306, 8.454], [4.172, 9.455, 9.071], [5.22, 10.155, 11.287], [8.543, 2.302, 12.996], [8.919, 6.659, 11.441], [3.517, 3.414, 10.043], [4.891, 7.381, 10.218], [0.199, 6.823, 6.026], [8.494, 9.266, 6.598], [4.538, 7.1, 5.547], [6.724, 8.22, 5.026], [4.356, 4.7, 10.619], [3.612, 6.266, 13.44], [7.877, 6.436, 6.66], [0.592, 8.653, 8.592], [1.95, 3.714, 10.266], [10.077, 9.801, 9.075], [9.062, 0.433, 9.514], [10.488, 7.042, 11.36], [4.892, 1.233, 11.739], [7.638, 0.006, 8.836], [7.446, 6.155, 11.946], [6.708, 7.246, 12.839], [3.407, 5.007, 6.527], [8.854, 4.558, 8.455], [8.632, 5.249, 17.25], [5.357, 8.448, 5.964], [7.385, 4.692, 12.757], [4.016, 9.436, 6.306], [1.331, 5.436, 14.439], [8.147, 7.855, 5.816], [7.968, 3.675, 6.196], [6.979, 1.038, 6.488], [7.304, 10.127, 7.309], [2.84, 4.932, 14.035], [5.292, 5.841, 9.921], [10.441, 0.445, 13.294], [4.506, 4.257, 7.443], [0.11, 7.644, 7.428], [5.345, 5.358, 8.356], [8.345, 9.398, 13.14], [3.329, 9.028, 7.755], [9.567, 7.525, 5.048], [6.842, 2.643, 6.824], [8.168, 3.431, 10.707], [0.278, 2.789, 11.919], [3.277, 8.467, 11.819], [9.824, 1.543, 12.258], [3.991, 1.982, 10.626], [4.176, 1.224, 13.157], [6.77, 5.77, 10.517], [1.292, 4.057, 11.695], [0.169, 8.148, 12.605], [4.578, 8.796, 14.046], [10.352, 3.552, 22.972], [6.575, 8.939, 13.99], [10.436, 7.801, 19.194], [10.351, 10.242, 21.447], [5.101, 9.124, 21.159], [6.916, 5.242, 19.284], [5.069, 6.529, 18.864], [5.1, 6.402, 20.96], [5.102, 3.872, 21.15], [6.849, 3.553, 22.969], [10.07, 3.144, 15.538], [8.601, 9.128, 21.154], [5.025, 1.265, 18.831], [6.851, 4.991, 21.44], [10.353, 6.358, 22.912], [10.349, 1.109, 22.924], [5.273, 10.35, 17.317], [1.6, 9.122, 21.155], [10.357, 5.254, 19.246], [3.398, 2.578, 19.051], [1.6, 7.65, 22.544], [1.381, 0.067, 17.355], [3.313, 3.999, 17.484], [8.602, 3.877, 21.158], [6.195, 2.233, 11.969], [2.227, 8.15, 14.53], [8.541, 2.759, 17.429], [7.036, 9.255, 17.468], [5.109, 1.151, 20.963], [8.601, 6.405, 20.957], [3.348, 8.798, 22.974], [6.932, 10.485, 19.311], [3.269, 5.259, 19.251], [3.502, 7.687, 18.351], [6.8, 3.945, 17.521], [1.601, 2.403, 22.548], [8.651, 6.561, 18.79], [5.1, 7.652, 22.546], [10.121, 9.001, 15.04], [6.723, 2.518, 19.008], [10.353, 4.989, 21.44], [3.352, 6.356, 22.916], [1.605, 6.4, 20.958], [10.349, 8.8, 22.971], [3.351, 10.237, 21.446], [10.312, 9.306, 17.776], [6.85, 6.359, 22.915], [6.851, 8.801, 22.972], [8.602, 1.157, 20.963], [1.675, 1.432, 18.838], [1.603, 3.87, 21.154], [8.793, 8.023, 17.34], [3.352, 3.55, 22.971], [3.352, 4.988, 21.441], [8.6, 7.655, 22.542], [5.102, 2.405, 22.545], [3.354, 1.108, 22.915], [8.542, 1.406, 18.937], [1.597, 1.15, 20.966], [6.678, 7.738, 18.73], [1.657, 2.848, 17.304], [6.851, 10.243, 21.448], [10.363, 3.877, 17.507], [8.649, 0.136, 17.253], [6.644, 8.323, 15.793], [8.601, 2.404, 22.549], [1.478, 5.396, 17.204], [3.332, 0.673, 15.686], [6.855, 1.11, 22.923], [10.243, 0.012, 19.373], [3.334, 0.05, 19.277], [1.624, 6.672, 18.783], [1.288, 8.001, 17.096], [5.131, 5.244, 17.352], [0.475, 7.004, 15.341], [8.581, 1.83, 15.353], [10.366, 2.498, 19.042], [3.216, 9.437, 16.643], [3.53, 4.105, 15.25], [0.703, 5.586, 11.652], [4.959, 2.672, 17.186], [6.689, 0.498, 14.757], [6.872, 3.171, 15.518], [4.967, 1.876, 15.032]]}, "structure_after_r2SCAN": {"cell_angstrom": [10.5, 10.5, 28.0], "elements": "O O O O O O Si Si O Si Si O Si Si O O O Si O O O O O Si O Si O O O O O O Si O O Si Si Si O Si O O O O Si O O O Si O O Si Si Si O Si O O O Si O Si O O O Si O O O Si O O O Hf O Hf O O Hf O O O O O Hf Hf O O O O O O Hf O Hf O O O O Hf O O O O O O Hf Hf Hf Hf O O Hf O O O Hf Hf O O O Hf O O O Hf Hf Hf O Hf O O O Hf Hf O O Hf O O O O O Hf O O Ce Ce O Ce O O O O O Ce", "tags": "010010110101110000001111100001100101110110010101000011100010001111111111211221122212122212112112111122211112121122222122212122222121121112112111111111111111", "positions_angstrom": [[6.141, 8.973, 7.322], [2.592, 3.894, 12.741], [9.391, 1.949, 9.081], [10.166, 5.298, 6.275], [0.636, 7.689, 9.966], [6.963, 2.756, 8.434], [8.357, 3.195, 9.156], [9.996, 9.329, 13.469], [1.742, 6.793, 5.503], [4.414, 8.854, 10.608], [8.683, 5.002, 6.882], [9.191, 0.6, 11.113], [7.513, 3.173, 12.148], [3.489, 7.841, 13.38], [5.403, 3.307, 6.476], [3.148, 7.397, 7.68], [1.824, 9.548, 8.004], [3.17, 6.574, 6.276], [3.683, 3.306, 8.454], [4.172, 9.455, 9.071], [5.277, 10.135, 11.256], [8.6, 2.261, 13.003], [8.993, 6.588, 11.429], [3.556, 3.401, 10.045], [4.972, 7.383, 10.188], [0.199, 6.823, 6.026], [8.494, 9.266, 6.598], [4.538, 7.1, 5.547], [6.724, 8.22, 5.026], [4.377, 4.7, 10.616], [3.738, 6.202, 13.427], [7.877, 6.436, 6.66], [0.592, 8.653, 8.592], [1.982, 3.658, 10.26], [10.077, 9.801, 9.075], [9.065, 0.433, 9.514], [10.552, 7.004, 11.348], [4.933, 1.204, 11.728], [7.638, 0.006, 8.836], [7.506, 6.113, 11.919], [6.784, 7.23, 12.784], [3.407, 5.007, 6.527], [8.854, 4.558, 8.455], [8.63, 5.118, 17.246], [5.357, 8.448, 5.964], [7.442, 4.666, 12.761], [4.016, 9.436, 6.306], [1.441, 5.368, 14.389], [8.147, 7.855, 5.816], [7.968, 3.675, 6.196], [6.979, 1.038, 6.488], [7.304, 10.127, 7.309], [2.951, 4.868, 14.001], [5.33, 5.828, 9.92], [10.535, 0.405, 13.258], [4.506, 4.257, 7.443], [0.11, 7.644, 7.428], [5.345, 5.358, 8.356], [8.446, 9.375, 13.168], [3.329, 9.028, 7.755], [9.567, 7.525, 5.048], [6.842, 2.643, 6.824], [8.173, 3.395, 10.714], [0.32, 2.782, 11.941], [3.338, 8.414, 11.804], [9.882, 1.517, 12.256], [4.075, 1.976, 10.6], [4.162, 1.165, 13.114], [6.813, 5.723, 10.503], [1.357, 4.024, 11.694], [0.236, 8.101, 12.597], [4.65, 8.742, 14.021], [10.366, 3.415, 22.945], [6.639, 8.909, 13.964], [10.477, 7.674, 19.163], [10.364, 10.105, 21.42], [5.114, 8.987, 21.133], [6.924, 5.114, 19.26], [5.096, 6.39, 18.848], [5.113, 6.265, 20.933], [5.115, 3.735, 21.123], [6.862, 3.416, 22.943], [10.097, 3.067, 15.525], [8.614, 8.99, 21.127], [5.059, 1.136, 18.802], [6.864, 4.854, 21.414], [10.366, 6.221, 22.885], [10.362, 0.972, 22.897], [5.311, 10.213, 17.284], [1.613, 8.985, 21.128], [10.374, 5.126, 19.218], [3.436, 2.459, 19.032], [1.613, 7.513, 22.517], [1.403, -0.036, 17.346], [3.353, 3.873, 17.465], [8.615, 3.74, 21.131], [6.232, 2.199, 12.031], [2.3, 8.056, 14.495], [8.571, 2.628, 17.412], [7.073, 9.127, 17.437], [5.122, 1.014, 20.936], [8.614, 6.268, 20.931], [3.361, 8.661, 22.947], [6.957, 10.35, 19.277], [3.286, 5.13, 19.212], [3.535, 7.564, 18.33], [6.826, 3.818, 17.494], [1.614, 2.266, 22.522], [8.664, 6.431, 18.772], [5.113, 7.514, 22.52], [10.236, 8.966, 15.041], [6.744, 2.388, 18.98], [10.366, 4.852, 21.414], [3.364, 6.219, 22.889], [1.618, 6.262, 20.931], [10.362, 8.662, 22.944], [3.364, 10.099, 21.419], [10.342, 9.185, 17.754], [6.863, 6.222, 22.888], [6.864, 8.663, 22.946], [8.615, 1.02, 20.936], [1.703, 1.33, 18.825], [1.616, 3.733, 21.127], [8.826, 7.896, 17.336], [3.365, 3.413, 22.944], [3.365, 4.851, 21.414], [8.613, 7.518, 22.516], [5.116, 2.268, 22.518], [3.366, 0.971, 22.888], [8.566, 1.272, 18.914], [1.61, 1.013, 20.939], [6.691, 7.605, 18.68], [1.682, 2.754, 17.301], [6.864, 10.106, 21.421], [10.376, 3.761, 17.505], [8.676, 0.009, 17.214], [6.752, 8.219, 15.726], [8.614, 2.267, 22.522], [1.468, 5.305, 17.156], [3.37, 0.583, 15.697], [6.868, 0.973, 22.896], [10.248, -0.12, 19.346], [3.356, -0.077, 19.216], [1.652, 6.548, 18.754], [1.335, 7.896, 17.066], [5.159, 5.118, 17.324], [0.572, 6.921, 15.305], [8.625, 1.715, 15.342], [10.388, 2.372, 19.026], [3.243, 9.354, 16.67], [3.613, 4.024, 15.216], [0.802, 5.566, 11.64], [4.979, 2.546, 17.156], [6.715, 0.424, 14.716], [6.908, 3.055, 15.498], [4.984, 1.799, 14.988]]}, "run_times": ["melt and quench of 2 cells with the learned potential PET-MAD, 64 runs (156 atoms): 2,606 to 5,207 s each on 4 vCPUs (AMD EPYC, Intel Xeon).", "r²SCAN relaxation, 128 runs (156 atoms): 310 to 4,120 s each on 16 vCPUs (AMD EPYC, Intel Xeon).", "HSE06 single point, 4 runs (156 atoms): 414 to 1,351 s each on 16 vCPUs (AMD EPYC)."]}